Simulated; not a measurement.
{"formula": "Tm6Cu16Al7", "space_group": "Fm-3m", "property": "electric field gradients and quadrupole couplings", "method": {"name": "r²SCAN", "program": "our DFT code", "known_error": "In our tests on 74 crystals, 83 quadrupole couplings of various elements lay typically 10% from the measured ones, and within 25% four times in five, though small ones can be far off."}, "notes": ["In our tests on five metals of lanthanides with 4f in the core, each relaxed in both codes, our DFT code's and VASP's gradients at atoms other than the lanthanide and Pt differed by up to a quarter, and small ones and their asymmetries by more.", "The remaining notes are on the crystal's structure and ground state.", "Tm is calculated as trivalent, with its 4f electrons held in the core, so their moment and levels are left out. Its PAW file is pslibrary's, regenerated with an added f projector that was set by agreement with VASP."], "caution": "Some of these results are doubtful; see the notes after them.", "structure": {"cell": {"a": 12.138}, "sites": [["Tm", "24e", 0.2878, 0, 0], ["Cu", "32f", 0.1218, 0.1218, 0.1218], ["Cu", "32f", 0.3269, 0.3269, 0.3269], ["Al", "4a", 0, 0, 0], ["Al", "24d", 0, 0.25, 0.25]], "relaxed_in": "r²SCAN", "starting_structure": "a calculated one from the Materials Project"}, "values": {"sites": null}, "ground_state": {"method": "r²SCAN", "program": "our DFT code", "energy_above_hull_meV_per_atom": 0, "magnetic_order_without_4f_moments": "none"}, "notes_on_the_results": {"notes": ["The gradients are for atoms at rest. Vzz is the tensor's principal value of largest size, in 10²¹ V/m², and η its asymmetry. C_Q is the size of eQVzz/h, for ⁶³Cu, which has spin 3/2 and Q = −220 mb (Stone, IAEA, INDC(NDS)-0833, 2021). A site's number counts its element's sites in the structure's order. None is given as a value, since a gradient at Cu didn't settle.", "At Cu1, Vzz = −1.01 along ⟨111⟩ (towards a neighbouring Al) and η = 0, so ⁶³Cu has C_Q = 5.35 MHz and its NQR line at 2.67 MHz.", "The gradient at Cu2 didn't settle, since its Vzz of about +0.11 changes by 0.18 on a coarser mesh of k-points.", "By Löwdin's projections, Cu1's d orbitals hold 9.71 electrons, and dxy + dx²−y² − (dxz + dyz)/2 − dz² is 0.00, with z along the axis of Vzz. These counts move charge from anions to cations, so they compare only between sites with like neighbours, and to about 0.03 electron. A positive imbalance makes Vzz more positive, but uneven p orbitals, which aren't counted, often outweigh it.", "Vzz at other sites: Tm +14.8, Al1 0 by symmetry, Al2 −0.43. Vzz at Tm is unsure, since the 4f electrons are frozen as a round shell, which leaves out their own gradient. Vzz at Al2 is unsure, since it changes much with the k-points.", "At another element's site that isn't called unsure, a coarser mesh of k-points may change the gradient by up to a quarter, or by 0.04 × 10²¹ V/m² where it is small."]}, "run_times": {"this_property": ["Our DFT code, r²SCAN single point with electric field gradients (29 atoms, 6×6×6 k-mesh): 19 s on 16 vCPUs (AMD EPYC).", "Our DFT code, r²SCAN single point with electric field gradients (29 atoms, 5×5×5 k-mesh): 37 s on 4 vCPUs (AMD EPYC).", "Our DFT code, r²SCAN single point (29 atoms, 6×6×6 k-mesh): 19 s on 16 vCPUs (AMD EPYC).", "Together these used 13 vCPU-minutes."]}}